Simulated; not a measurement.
{"formula": "Li3VO4", "space_group": "Pmn2_1", "property": "relaxed structure and formation energy", "method": {"name": "r²SCAN", "program": "dft", "known_error": "On oxides and halides in our tests, it missed measured formation enthalpies by 0.07 eV per atom and volumes by 1% on average. Its competing phases and elements may have used any of our builds. Put on one zero, their energies agreed within 0.13 meV per atom in nine of ten, but about one magnetic run in fifty ended in another state."}, "notes": ["A learned potential took the relaxation's first steps, and DFT finished it. No distortion of lower symmetry was looked for, except any that an order of spins or orbitals brings, so the crystal may be unstable against one.", "The hull is built from a list of measured and predicted phases of these elements, in the same method. Most of those were relaxed by a learned potential and then loosely by DFT, which in a few left the potential's cell as it was.", "In our tests the cohesive energies of 22 transition metals missed by 0.4 eV per atom on average, and a compound carries its elements' errors in proportion.", "A label such as Li1 counts that element's sites, in the structure's order.", "The formation energy is relative to bcc Li, bcc V and O₂ molecules.", "In a chromate or an alkali metal's vanadate, the gap in r²SCAN can be too wide, as four were by 15 to 23% in our tests."], "caution": "Some of these results are doubtful; see the notes after them.", "structure": {"cell": {"a": 6.286, "b": 5.413, "c": 4.923}, "sites": [["Li", "2a", 0, 0.1675, 0], ["Li", "4b", 0.2475, 0.3322, 0.4996], ["V", "2a", 0, 0.8303, 0.4907], ["O", "2a", 0, 0.1313, 0.5988], ["O", "2a", 0, 0.8274, 0.1436], ["O", "4b", 0.2247, 0.6802, 0.6005]], "relaxed_in": "r²SCAN", "before_relaxation": {"source": "a measured one from the Crystallography Open Database", "space_group": "Pmn2_1", "cell": {"a": 6.326, "b": 5.446, "c": 4.947}, "sites": [["Li", "2a", 0, 0.1674, 0], ["Li", "4b", 0.247, 0.3315, 0.4976], ["V", "2a", 0, 0.8296, 0.4848], ["O", "2a", 0, 0.1296, 0.5896], ["O", "2a", 0, 0.8264, 0.137], ["O", "4b", 0.2239, 0.6804, 0.5938]]}}, "values": {"formation_energy_eV_per_atom": -2.554, "energy_above_hull_meV_per_atom": 0, "cohesive_energy_eV_per_atom": 5.15, "band_gap_eV": 4.45, "gap_is_direct": false, "least_direct_gap_eV": 4.51, "density_g_per_cm3": 2.69, "volume_Å3_per_atom": 10.47, "magnetic_order": "none", "dimensions_of_bonding": 3, "is_polar": true, "nearest_neighbours_Å": {"V–O": 1.71, "Li–O": 1.94}, "neighbours": {"Li1": "4 O (1 at 1.97 and 3 at 1.98 Å) [LiO₄ tetrahedron, angles 105 to 122°]", "Li2": "4 O at 1.94 to 1.97 Å [LiO₄ tetrahedron, angles 106 to 114°]", "V": "4 O (2 at 1.71 and 2 at 1.72 Å) [VO₄ tetrahedron]", "O1": "1 V at 1.71 Å and 3 Li (2 at 1.96 and 1 at 1.98 Å)", "O2": "1 V at 1.71 Å and 3 Li (2 at 1.94 and 1 at 1.97 Å)", "O3": "1 V at 1.72 Å and 3 Li (1 at 1.95, 1 at 1.97 and 1 at 1.98 Å)"}, "shortest_distances_of_other_pairs_Å": {"Li–V": 3.02, "Li–Li": 3.04}, "lowest_mixture_of_other_formulas": [{"formula": "Li5VO5", "space_group": "C2/c", "share_of_atoms": 0.688, "formation_energy_eV_per_atom": -2.341, "structure_is_by_analogy": true}, {"formula": "LiVO3", "space_group": "C2/c", "share_of_atoms": 0.312, "formation_energy_eV_per_atom": -2.531, "structure_is_from": "the Materials Project"}], "energy_above_that_mixture_meV_per_atom": -154}, "measured": ["Measured at an unlisted temperature: a = 6.326 Å, b = 5.446 Å and c = 4.947 Å (Shannon and Calvo, Journal of Solid State Chemistry 6, 538, 1973; COD 1528868). The relaxed volume is 1.7% smaller. In the measured cell, the relaxed fractional coordinates put every atom within 0.03 Å of its measured place.", "The measured optical gap is about 3.87 eV, the absorption edge at a thickness of about 0.7 mm, at room temperature, by optical transmission, on a single crystal, taken here to be of the form with space group Pmn2_1 (Kim et al., Journal of Crystal Growth, 2003).", "The measured quadrupole coupling of its V atoms is 1.44 MHz, for ⁵¹V, at room temperature, by nuclear magnetic resonance, on a single crystal (Lim et al., Journal of the Physical Society of Japan, 2003).", "Measured: volume 10.65 Å³/atom (diffraction)."], "notes_on_the_results": {"notes": ["Through its 4 O, each Li shares corners with 8 Li (Li–O–Li 101 to 110°) and 4 V. Through its 4 O, V shares corners with 12 Li.", "Another structure of this formula, one from the Materials Project in space group Pnma, lies 5 meV per atom above the crystal, which counts as a tie, and its volume is about 2% larger.", "The relaxed crystal is itself among the listed phases, one from the Materials Project, and the Materials Project or the COD lists a sample in its space group.", "No moments survive from a start with parallel spins.", "The band gap is indirect, from the zone-boundary point k = (0, 0.5, 0) to the zone-boundary point k = (0.5, 0, 0.5). The least direct gap lies at the zone-boundary point k = (0.5, 0, 0.5). Here k is in the reciprocal axes of the conventional cell."]}, "run_times": {"relaxation_and_ground_state": ["r²SCAN single point, 2 runs (16 atoms): 10 s (54 k-points, spin-polarised) and 18 s (240 k-points) on 4 vCPUs.", "r²SCAN relaxation (16 atoms, 54 k-points, 6 steps): 16 s on 4 vCPUs (Intel Xeon).", "r²SCAN single point with band energies, 3 runs (16 atoms, 72 k-points): from 12 s (bands at 27 k-points) to 31 s (bands at 93 k-points) on 4 vCPUs, summing to 69 s.", "Together these used 7.5 vCPU-minutes."]}}